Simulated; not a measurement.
{"formula": "Cs2BaP4O12", "space_group": "I-4", "property": "relaxed structure and formation energy", "method": {"name": "r²SCAN", "program": "dft", "known_error": "On oxides and halides in our tests, it missed measured formation enthalpies by 0.07 eV per atom and volumes by 1% on average. Its competing phases and elements may have used any of our builds. Put on one zero, their energies agreed within 0.13 meV per atom in nine of ten, but about one magnetic run in fifty ended in another state."}, "notes": ["The hull is built from a list of measured and predicted phases of these elements, in the same method. Most of those were relaxed by a learned potential and then loosely by DFT, which in a few left the potential's cell as it was.", "A label such as O1 counts that element's sites, in the structure's order.", "The formation energy is relative to bcc Cs, bcc Ba, black P (measured enthalpies usually start from red P or else from white P, which lies higher) and O₂ molecules.", "Our list of phases has no other structure of this formula, so none was compared.", "The gap in r²SCAN is typically 20 to 30% too narrow, by our tests."], "values": {"formation_energy_eV_per_atom": -2.594, "energy_above_hull_meV_per_atom": 0, "cohesive_energy_eV_per_atom": 5.28, "band_gap_eV": 6.39, "gap_is_direct": false, "least_direct_gap_eV": 6.43, "density_g_per_cm3": 3.48, "volume_Å3_per_atom": 18.05, "magnetic_order": "none", "dimensions_of_bonding": 3, "is_polar": false, "nearest_neighbours_Å": {"P–O": 1.48, "Ba–O": 2.73, "Cs–O": 3.06}, "neighbours": {"Cs": "10 O (8 at 3.06 to 3.24 and 2 at 3.73 Å) [2 more O at 4.32 Å]", "Ba": "8 O (4 at 2.73 and 4 at 2.83 Å) [BaO₈ triangular dodecahedron]", "P": "4 O (1 at 1.48, 1 at 1.49 and 2 at 1.62 Å)", "O1": "2 P at 1.62 Å (130° apart) and 1 Cs at 3.24 Å", "O2": "1 P at 1.48 Å, 1 Ba at 2.83 Å and 2 Cs at 3.06 and 3.73 Å", "O3": "1 P at 1.49 Å, 1 Ba at 2.73 Å and 2 Cs at 3.17 and 3.21 Å"}, "shortest_distances_of_other_pairs_Å": {"Cs–Cs": 3.81, "Cs–P": 3.85}, "lowest_mixture_of_other_formulas": [{"formula": "Cs4BaP6O18", "space_group": "P31c", "share_of_atoms": 0.763, "formation_energy_eV_per_atom": -2.545, "structure_is_from": "the Materials Project"}, {"formula": "BaP2O6", "space_group": "P2_1/c", "share_of_atoms": 0.237, "formation_energy_eV_per_atom": -2.737, "structure_is_from": "the Materials Project"}], "energy_above_that_mixture_meV_per_atom": -3}, "structure": {"cell": {"a": 7.94, "c": 10.88}, "sites": [["Cs", "4e", 0, 0, 0.175], ["Ba", "2c", 0, 0.5, 0.25], ["P", "8g", 0.157, 0.2038, 0.5247], ["O", "8g", 0.0401, 0.8149, 0.5616], ["O", "8g", 0.1462, 0.6833, 0.0544], ["O", "8g", 0.1849, 0.7493, 0.3576]], "relaxed_in": "r²SCAN", "before_relaxation": {"source": "a guess, made by putting other elements into a known structure and scaling its cell", "space_group": "I-4", "cell": {"a": 7.999, "c": 10.852}, "sites": [["Cs", "4e", 0, 0, 0.1724], ["Ba", "2c", 0, 0.5, 0.25], ["P", "8g", 0.1566, 0.215, 0.5313], ["O", "8g", 0.0505, 0.8093, 0.5653], ["O", "8g", 0.1219, 0.6849, 0.0452], ["O", "8g", 0.1872, 0.7497, 0.3432]]}}, "notes_on_the_results": {"notes": ["DFT reaches this structure both by itself and after a learned potential has taken the relaxation's first steps. No distortion of lower symmetry was looked for, except any that an order of spins or orbitals brings, so the crystal may be unstable against one.", "Through its 8 O, Ba shares corners with 8 P. Through its 4 O, P shares corners with 2 Ba and 2 P (P–O–P 130°). That count leaves out Cs.", "No moments survive from a start with parallel spins.", "The band gap is indirect, from a point near k = (0.44, 0.17, 0.42) to Γ. The least direct gap lies at Γ. Here k is in the reciprocal axes of the conventional cell."]}, "run_times": {"relaxation_and_ground_state": ["The learned potential PET-MAD, first guess at the structure, which DFT may not use (19 atoms): 15 s on 4 vCPUs (Intel Xeon).", "r²SCAN single point, 3 runs (19 atoms): from 25 s (3×3×3 k-mesh, spin-polarised) to 40 s (5×5×5 k-mesh) on 4 vCPUs (Intel Xeon), summing to 90 s.", "r²SCAN relaxation, 2 runs (19 atoms, 6 steps): 26 s (16 k-points) and 28 s (3×3×3 k-mesh) on 4 vCPUs (Intel Xeon).", "r²SCAN single point with band energies (19 atoms, 3×3×3 k-mesh, bands at 36 k-points): 10 s on 16 vCPUs (Intel Xeon).", "r²SCAN single point with band energies (19 atoms, 3×3×3 k-mesh, bands at 20 k-points): 35 s on 4 vCPUs (Intel Xeon).", "Together these used 16 vCPU-minutes."]}}